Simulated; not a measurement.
{"property": "binding of a point defect to a dislocation", "host": "Si", "host_structure": "diamond-cubic", "dislocation": "Frank partial of interstitial type", "burgers_vector": "1/3⟨111⟩, 3.14 Å long", "line": "⟨110⟩", "fault_plane": "{111}", "form": "5/7 ring, with every atom fourfold (rings as seen along the line)", "defect": "interstitial K", "series": ["Interstitials at the Frank partial of interstitial type in Si, by defect", "Interstitial K at the dislocations of Si, by dislocation", "Interstitial K at the Frank partial of interstitial type in diamond-cubic elements, by host"], "definition": "The defect's energy in the perfect crystal less that at its best place found at the core, each over the same cell without it, so that a positive value means attraction. The defect is defined by the atoms added and removed, and may take any shape. The main value has the Fermi level at the middle of each method's own gap, and on each side the charge that HSE06 makes stable there, among those found. The cores' own bands keep their filling.", "cell": "A periodic cell of 624 atoms, 15.4 Å long along the line, has two straight dislocations of opposite sign, joined by a ribbon of extrinsic stacking fault. Each lies 19 Å from the nearest other, and the cell was strained to cancel its mean stress, except along the line. One dislocation takes the defect.", "method": "Plane-wave PAW DFT in our DFT code, at 0 K, with no vibrations or spin–orbit coupling. Every run has a cutoff of 330 eV (the middle of its fade, and below the program's default for many elements) and Gaussian smearing of 0.01 eV. r²SCAN relaxed the structures, at its own lattice. The values in HSE06 and a dielectric-dependent r²SCAN hybrid (8.5% exact exchange, which is 1/ε∞ in r²SCAN) are single points on those. Each supercell's energy follows our DFT code's search for lower electronic states, magnetic ones included. The reference is a perfect supercell of 576 atoms with the same length along the line. Forces are under 0.02 eV/Å, at the k-point (¼, ¼, ¼). Charged cells have Kumagai and Oba's correction, with r²SCAN's static permittivity (a mean of 11.7), and the two cells are aligned by the potential at the atoms farthest from the cores. A charge counts only where our own test finds its carriers bound to the defect, and not spread through the cell or along a core. A carrier that only a hybrid's own relaxation would trap is missed.", "search": "At the core the learned potential PET-MAD made 96 relaxations, from unlike hollows and other places and from random leaps. At each charge of the main search another learned potential relaxed 76 starts. In 112 more in all, the interstitial had changed places with a near atom. DFT relaxed 16 structures: the lowest of those, and at other charges its own lowest. The perfect crystal was searched likewise, with 15 in DFT.", "known_errors": "This kind of calculation missed its small check against measurements. In Si, r²SCAN binds neutral O 44% and neutral B 90% more strongly than measured, and neutral Au 53% more weakly, though measurements average over sites. A weaker check of sites, mostly against images of nitride alloys, passed with 9 of 10: in eight cases in GaN, AlN and diamond (four from one experiment) r²SCAN puts the solute on the observed side of the core, as its size alone would, and in GaN it picks the dislocation that gathers more Al, but not the one that gathers more Mg. Binding energies in other hosts, and the charge levels, are unchecked. In 15 repeats, a cell with 1.8 times the atoms changed r²SCAN's binding by 0.025 eV (3%) on average, and by up to 0.08 eV (20%) for a charged dopant in GaAs. In 5, a longer line changed it by 0.016 eV (1%) on average. In 29 random cases, two searches from different seeds, one twice as wide and neither with exchanges of atoms, gave main values within 0.05 eV in 25. For a vacancy and an interstitial in SiC they differed by 0.6 and 0.7 eV (19 and 66%). In 6 cases the energy at some charge differed by over 0.1 eV, so the other charges and the levels are less sure. On 67 bindings in 14 semiconductors, r²SCAN in VASP differed by 0.024 eV (2%) on average, and at most by 0.18 eV (43%), for Cu in InP. That leaves out five in which VASP ended in another spin state, and those in which it gave no value. In 58 tests of r²SCAN, PBEsol and RPBE on small cells, these settings gave forces within 0.5% of those at 600 eV with the default cores.", "charge": {"at_the_core": 1, "in_the_perfect_crystal": 1}, "binding_energy_eV": {"r²SCAN": 4.33, "HSE06": 4.23, "dielectric-dependent r²SCAN hybrid": 4.36}, "agreement": "All find attraction. They span 0.13 eV, or 3% of their mean size.", "by_charge": {"+3": {"r²SCAN at the core": "leaves holes in a band", "r²SCAN in the perfect crystal": "leaves holes in a band"}, "+2": {"r²SCAN at the core": "leaves holes in a band", "r²SCAN in the perfect crystal": "7 Si at 2.70–3.36 Å, 1.0 μB, and metastable, as freeing carriers to a band gains 0.78 eV"}, "+1": {"r²SCAN at the core": "16 Si at 3.05–3.74 Å, 0.0 μB", "r²SCAN in the perfect crystal": "10 Si at 2.59–2.85 Å, 0.0 μB", "binding_eV": {"r²SCAN": 4.33, "HSE06": 4.23}}, "0": {"r²SCAN at the core": "13 Si at 2.90–3.56 Å, 1.0 μB, but not stable while the clean core is neutral, so the core itself may hold these carriers", "r²SCAN in the perfect crystal": "8 Si at 2.70–3.19 Å, 1.0 μB"}, "−1": {"r²SCAN at the core": "leaves electrons in a band", "r²SCAN in the perfect crystal": "8 Si at 2.78–3.14 Å, 0.0 μB"}, "−2": {"r²SCAN at the core": "not calculated", "r²SCAN in the perfect crystal": "leaves electrons in a band"}, "−3": {"r²SCAN at the core": "not calculated", "r²SCAN in the perfect crystal": "leaves electrons in a band"}}, "charge_levels": {"about": "Transitions between the charges that count, in eV above the perfect crystal's valence edge, so with no shallow, hydrogen-like ones. HSE06 has only the charges that r²SCAN makes stable, or nearly so, in or near its gap, at the core or in the crystal. The core's are given only within the window in which the clean core stays neutral, as judged by the clean array's bands and by opening a bond to trap two carriers.", "r²SCAN": {"crystal's_gap": 0.77, "in_the_perfect_crystal": {"+1/−1": 0.56}, "window": [0.16, 0.42], "at_the_core": "none found", "binding_eV_with_the_Fermi_level_at_the_window's_ends": [4.33, 4.33]}, "HSE06": {"crystal's_gap": 1.15, "in_the_perfect_crystal": {"+1/−1": 0.87}, "window": [0.19, 0.8], "at_the_core": "none found", "binding_eV_with_the_Fermi_level_at_the_window's_ends": [4.23, 4.23]}}, "by_place": {"about": "r²SCAN's binding at each unlike place that it relaxed, with the charge +1 there and in the perfect crystal. It leaves out 1 where the defect didn't hold that charge or the other dislocation changed, which may be lower.", "columns": ["x from the core's middle (Å)", "y", "the clean site's volume (% over the crystal's)", "nearest atoms", "binding (eV)"], "rows": [[-0.8, -2.2, 1.6, "16 Si at 3.05–3.74 Å", 4.33], [-2.6, 0.1, 6.4, "13 Si at 2.88–3.57 Å", 2.87], [0.2, -2.5, 2.0, "11 Si at 2.71–3.36 Å", 2.41], [-1.1, -2.2, 2.5, "10 Si at 2.92–3.60 Å", 2.27], [-2.4, 1.1, 3.7, "9 Si at 2.87–3.48 Å", 2.05]]}, "structures_in_r²SCAN": {"about": "Of the main states. Atoms are given in Å from the guest, with z along the line, and at the core y normal to {111}. The crystal's nearest neighbours are 2.36 Å apart. An interstitial's clean site is the six nearest atoms of the clean cell. A Löwdin charge depends on its basis, and suits only a comparison of the two places.", "clean_core": {"period_ang": 3.85, "in_7.70_ang_of_line": {"rings_of_3_4_5_or_7_atoms": {"5": 4, "7": 6}, "atoms_without_their_four_usual_neighbours": {}}, "shortest_and_longest_bonds_ang": {"Si–Si": [2.26, 2.54]}, "least_and_greatest_bond_angle_deg": [86, 133]}, "at_the_core": {"ang_from_the_core's_middle": 2.4, "side": "away from the extra half-plane (stretched)", "clean_site's_Voronoi_volume_percent_over_the_crystal's": 1.6, "electron's_potential_energy_at_the_clean_site_over_the_far_atoms'_eV": -0.07, "nearest_atoms": "16 Si at 3.05–3.74 Å", "host_atoms_that_moved_over_0.3_bonds": 4, "Lowdin_charge_e": 0.82, "moment_added_to_the_cell_muB": 0.0, "charge_correction_eV": 0.07, "atoms": ["K 0.00 0.00 0.00", "Si -1.57 -2.60 0.26", "Si 1.02 2.20 1.89", "Si 0.86 1.95 -2.24", "Si -2.66 1.40 0.83", "Si -0.13 -2.66 -1.71", "Si 2.51 0.28 1.96", "Si 2.52 0.21 -2.01", "Si -3.20 -0.91 0.32", "Si -0.13 -2.57 2.21", "Si 1.37 3.20 -0.20", "Si -1.23 1.13 -3.07", "Si 2.19 -2.11 -1.78", "Si -1.23 2.30 2.43", "Si 2.18 -2.05 2.01", "Si -2.53 2.30 -1.41", "Si 3.68 0.69 -0.03", "Si -1.09 -1.36 -3.48"]}, "in_the_perfect_crystal": {"nearest_atoms": "10 Si at 2.59–2.85 Å", "host_atoms_that_moved_over_0.3_bonds": 0, "Lowdin_charge_e": 0.85, "moment_added_to_the_cell_muB": 0.0, "charge_correction_eV": 0.07, "atoms": ["K 0.00 0.00 0.00", "Si 1.23 -0.87 2.11", "Si 1.23 -0.87 -2.11", "Si -2.44 -0.87 0.00", "Si 0.00 2.59 0.00", "Si -2.32 1.64 0.00", "Si 1.17 1.64 -2.00", "Si 1.17 1.64 2.00", "Si -1.16 -1.65 -2.00", "Si -1.16 -1.65 2.00", "Si 2.32 -1.64 0.00"]}}, "run_times": ["r²SCAN relaxation of the host alone in the dipole's cell, with a search for lower electronic states, in our DFT code (624 atoms): 403 s on 32 vCPUs (AMD EPYC).", "a search of a defect's sites and shapes, with the learned potential PET-MAD, 2 runs (576 to 624 atoms): 290 to 427 s each on 16 vCPUs (AMD EPYC).", "r²SCAN relaxation of the defect in the dipole's cell, with a search for lower electronic states, in our DFT code, 16 runs (625 atoms): 28 to 164 s each on one H100.", "relaxations with a learned potential, and not DFT, 16 runs (577 to 625 atoms): 6 to 22 s each on one shared H100.", "r²SCAN relaxation of the host after the guest has left, in the dipole's cell, with a search for lower electronic states, in our DFT code, 4 runs (624 atoms): 28 to 50 s each on one H100.", "HSE06 single point of the defect in the dipole's cell, with a search for lower electronic states, in our DFT code (625 atoms): 56 s on one H100.", "HSE06 single point of the host alone in the dipole's cell, with a search for lower electronic states, in our DFT code (624 atoms): 51 s on one H200.", "r²SCAN relaxation of carriers that the clean core traps, in the dipole's cell, with a search for lower electronic states, in our DFT code, 2 runs (624 atoms): 420 to 443 s each on 32 vCPUs (AMD EPYC).", "dielectric-dependent r²SCAN hybrid single point of the defect in the dipole's cell, with a search for lower electronic states, in our DFT code (625 atoms): 72 s on one H100.", "dielectric-dependent r²SCAN hybrid single point of the host alone in the dipole's cell, with a search for lower electronic states, in our DFT code (624 atoms): 70 s on one H100.", "r²SCAN relaxation of the host alone in the perfect supercell, with a search for lower electronic states, in our DFT code (576 atoms): 321 s on 32 vCPUs (AMD EPYC).", "r²SCAN relaxation of the defect in the perfect supercell, with a search for lower electronic states, in our DFT code, 15 runs (577 atoms): 25 to 126 s each on one H100.", "HSE06 single point of the defect in the perfect supercell, with a search for lower electronic states, in our DFT code, 2 runs (577 atoms): 47 to 53 s each on one H100.", "HSE06 single point of the host alone in the perfect supercell, with a search for lower electronic states, in our DFT code (576 atoms): 47 s on one H100.", "dielectric-dependent r²SCAN hybrid single point of the defect in the perfect supercell, with a search for lower electronic states, in our DFT code (577 atoms): 60 s on one H100.", "dielectric-dependent r²SCAN hybrid single point of the host alone in the perfect supercell, with a search for lower electronic states, in our DFT code (576 atoms): 56 s on one H200."]}